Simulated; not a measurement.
{"subject": "A step of wet etching: the Si–Ge bond of Si(GeH₃)(OH)₂–GeH₃, attacked in water by F⁻, with no further water molecules", "context": "The cluster is a free molecule that stands for one site of SiGe, with no lattice to hold it. The etchant is met in ammonium fluoride and buffered HF. Clusters and etchants are crossed systematically, so this needn't be a workable etch, and one step's rate isn't a film's etch rate.", "cluster_smiles": "O[Si:1](O)([GeH3])[GeH3:2]", "etchant_smiles": "[F-:3]", "numbered_atoms": "1 is the centre, 2 leaves it, and 3 or an atom like it attacks. Protons on N, O, S and halogens are free to move, so the names are of the starting forms.", "total_charge": -1, "method": {"search": "A learned potential (OrbMol-v2), with a correction for the solvent that we fitted to DFT, searched at random for the complexes, intermediates and saddles, with protons passing directly or by way of the other molecules. It kept only paths on which the named etchant breaks the named bond, though a water may bind the centre too, and which leave the cluster's other bonds whole. So an attack by another of the molecules, on another bond or on a capping group may be faster. Most of that search ran on a quicker network that we taught to copy the potential, which then refined the lowest. All structures are closed shells, so no path by way of radicals, or of the solid's own electrons and holes, was searched.", "structures_and_vibrations": "B3LYP-D4 in PySCF, in a C-PCM continuum of water with SMD's radii (but at least 2 Å for metals), then converged the lowest candidates, followed each saddle downhill to both its ends by relaxations in short steps, and gave the vibrations, by differences of its forces. Its basis is def2-SVP on H to F, and def2-TZVP on heavier atoms without the main groups' f functions, with diffuse functions on N, chalcogens and halogens. Every structure, vibration and energy here is from DFT or beyond. ", "energies": "Final energies are single points by PySCF, in the def2-TZVPD basis with density fitting, in SMD's continuum of water at 25 °C, with SMD18's radii for Br and I and at least 2 Å for each metal. Elements past Kr have def2's scalar-relativistic core potentials, and there is no other relativity, no spin–orbit coupling and no counterpoise correction. The second continuum is C-PCM, with 1.2 times the van der Waals radii (1.32 Å for H, and at least 2.4 Å for metals) and no surface tensions. The values in a vacuum are on the same structures. There most ions with two or more negative charges don't bind their last electrons, which only the basis holds in. CCSD(T) is a composite estimate of its basis limit in a vacuum, with ωB97M-V's solvation energy added: Hartree–Fock in quadruple zeta, MP2's correlation extrapolated from triple and quadruple zeta (both by PySCF), and Psi4's DLPNO-CCSD(T) less its local MP2 in triple zeta, with its normal cut-offs, but for a tight one on pairs and looser ones on triples. The bases are jun-cc-pV(n+d)Z for H, B to F and Al to Cl, cc-pwCVnZ for the d block, and aug-cc-pwCVnZ less its highest diffuse shell for the heavier p block, with core potentials from Cu on. The d block's outer cores and the heavier p block's d shells are correlated, and other cores are frozen. On 14 small reactions of ours, the local approximation was 0.014 eV (0.6% of their mean size) from canonical CCSD(T) on average, and at most 0.04 eV (3%), and bound every complex a little too weakly.", "charges_and_bond_orders": "Charges, Wiberg's bond orders (both in intrinsic atomic orbitals) and frontier levels are ωB97M-V's in SMD. Atoms are numbered by their lines in that point's own structure, and angles are in degrees.", "free_energies": "A free energy adds to each method's energy the zero-point and thermal terms of a rigid rotor and harmonic oscillator, with Grimme's free-rotor entropy for soft modes, at 1 mol/L. Each state is the lowest arrangement that was found for it, with no symmetry number or entropy of conformers, so values are for one bond. Changes of conformer and of hydrogen bonds, the moves of protons away from an intermediate's centre or within the reactants' and products' complexes, and a metal's uptake of water are all taken to be fast.", "barriers_and_rates": "The barrier is the largest rise in free energy along the path, from the separate reactants, their complex, or any intermediate that is reached before that rise's top. B3LYP-D4, with estimated thermal terms, judges which minima off the path are so reached. But where such a minimum seemed deep enough to raise the barrier, and its way in lay within about 30 kJ/mol of that top, ωB97M-V at 25 °C settles it for all methods. Every method's barrier is along the path that is lowest by ωB97M-V, which needn't be its own lowest. Rates are Eyring's, with no tunnelling or recrossing. The continuum is that of pure water at 25 °C at every temperature, which is a rough stand-in for a hot or concentrated bath, and its own entropy is counted in the energy. Bringing molecules together costs a gas's entropy here, so a barrier from the separate reactants probably grows too fast with temperature, by roughly 15 kJ/mol in 100 K, and these rates give no reliable activation energy."}, "known_errors": "These calculations missed their check against measurements, in every method. On 31 measured rates of molecules in water, ωB97M-V's barriers are 13 kJ/mol (17%) off on average, which is over a hundredfold in rate. It orders 49 of 53 clearly different pairs of molecules' rates rightly, but its differences are about as far off as the measured ones are large. Against 19 etch rates of Si, Ge and their compounds, each taken as one site's barrier, it's 27 kJ/mol (30%) off, and orders only 16 of 21 clear pairs rightly, so it doesn't predict selectivities. Its 22 activation energies are 30 kJ/mol (51%) too low on average. No molecule tested an oxidation, fluoride's attack on Si, or any bond of Si or Ge but Si–O, and nothing tested HfO₂, ZrO₂, a low-k film or any III–V compound but AlN. For bonds of Ge, ωB97M-V rightly makes SiGe slower than Si in TMAH, but with a barrier 40 kJ/mol (46%) too high. That of Ge in H₂O₂ is 57 (83%) too high, which wrongly makes it slower than Si there, though it really etches far faster. The continuum alone hydrates a small ion too weakly, so with few waters the separate reactants lie too high, by tens of kJ/mol where there are none, and the levels above them are too low. The barrier can still be much higher, with so little water to carry a proton or hydrate the group that leaves. In our own tests, three new searches in place of the one, with an earlier and less thorough way of following them up, moved 102 barriers by 4 kJ/mol (6%) on average, 13 of them by over 10, and by at most 26. Converging and vibrating the structures again in a triple-zeta basis on every atom moved 21 smaller cases' barriers by 1.2 kJ/mol (1.4%) on average, and by at most 4. The forces leave out the grid's response. Adding it, on a finer grid, moved 34 structures' free energies by 0.3 kJ/mol on average (0.4% of a typical barrier), and by at most 3.", "separate_reactants": {"about": "The zero of every level is the cluster alone at 1 mol/L, and the etchant together with its waters at 1 mol/L, each in the continuum.", "cluster": {"centre": "Si2", "centre's_charge": 1.14, "centre's_neighbours": [{"atoms": "Si2–Ge5", "group": "GeH₃, which leaves", "length_ang": 2.399, "bond_order": 0.91, "charge": 0.15}, {"atoms": "Si2–O1", "group": "OH", "length_ang": 1.664, "bond_order": 0.75, "charge": -0.91, "hydrogen_bonds_accepted": 0, "angle_from_the_leaving_atom": 110}, {"atoms": "Si2–O3", "group": "OH", "length_ang": 1.664, "bond_order": 0.75, "charge": -0.91, "hydrogen_bonds_accepted": 0, "angle_from_the_leaving_atom": 110}, {"atoms": "Si2–Ge4", "group": "GeH₃", "length_ang": 2.386, "bond_order": 0.94, "charge": 0.19, "angle_from_the_leaving_atom": 115}], "highest_filled_eV": -9.09, "lowest_empty_eV": 0.843}, "etchant_with_its_waters": {"molecules": "F⁻", "highest_filled_eV": -10.196}}, "mechanism": "associative: the centre takes a new group, and the bond breaks afterwards", "lowest_path_found": [{"point": "the reactants' complex", "molecules": "Ge₂SiH₈O₂ + F⁻", "free_energy_at_25_C_kJ_per_mol": {"ωB97M-V": -38.2, "PBE0-D3(BJ)": -44.0, "r²SCAN-D4": -51.5, "LC-ωPBE-D3(BJ)": -35.7, "CCSD(T)": -40.6, "ωB97M-V in C-PCM": -40.8}, "energy_without_thermal_terms_by_ωB97M-V_kJ_per_mol": -59.0, "centre": "Si2", "centre's_charge": 1.17, "centre's_neighbours": [{"atoms": "Si2–Ge5", "group": "GeH₃, which leaves", "length_ang": 2.398, "bond_order": 0.91, "charge": 0.14}, {"atoms": "Si2–O1", "group": "OH", "length_ang": 1.675, "bond_order": 0.72, "charge": -0.92, "hydrogen_bonds_accepted": 0, "angle_from_the_leaving_atom": 109}, {"atoms": "Si2–O3", "group": "OH", "length_ang": 1.623, "bond_order": 0.86, "charge": -0.99, "hydrogen_bonds_accepted": 0, "angle_from_the_leaving_atom": 108}, {"atoms": "Si2–Ge4", "group": "GeH₃", "length_ang": 2.398, "bond_order": 0.9, "charge": 0.14, "angle_from_the_leaving_atom": 112}]}, {"point": "saddle 1", "what": "Between the two ends of its descents, Si2–F6 forms.", "unstable_mode_per_cm": "156i", "that_mode_mostly_changes": ["Si2–F6"], "free_energy_at_25_C_kJ_per_mol": {"ωB97M-V": -20.7, "PBE0-D3(BJ)": -16.2, "r²SCAN-D4": -27.7, "LC-ωPBE-D3(BJ)": -11.1, "CCSD(T)": -18.7, "ωB97M-V in C-PCM": -24.4}, "energy_without_thermal_terms_by_ωB97M-V_kJ_per_mol": -52.9, "centre": "Si2", "centre's_charge": 1.2, "centre's_neighbours": [{"atoms": "Si2–Ge5", "group": "GeH₃, which leaves", "length_ang": 2.389, "bond_order": 0.89, "charge": 0.14}, {"atoms": "Si2–O1", "group": "OH", "length_ang": 1.67, "bond_order": 0.74, "charge": -0.92, "hydrogen_bonds_accepted": 0, "angle_from_the_leaving_atom": 115}, {"atoms": "Si2–O3", "group": "OH", "length_ang": 1.67, "bond_order": 0.74, "charge": -0.92, "hydrogen_bonds_accepted": 0, "angle_from_the_leaving_atom": 115}, {"atoms": "Si2–Ge4", "group": "GeH₃", "length_ang": 2.41, "bond_order": 0.88, "charge": 0.12, "angle_from_the_leaving_atom": 107}, {"atoms": "Si2–F6", "group": "F", "length_ang": 2.356, "bond_order": 0.14, "charge": -0.8, "hydrogen_bonds_accepted": 0, "angle_from_the_leaving_atom": 78}]}, {"point": "intermediate 1", "what": "an adduct", "molecules": "Ge₂SiH₈O₂F⁻", "free_energy_at_25_C_kJ_per_mol": {"ωB97M-V": -57.9, "PBE0-D3(BJ)": -53.2, "r²SCAN-D4": -66.2, "LC-ωPBE-D3(BJ)": -42.0, "CCSD(T)": -61.0, "ωB97M-V in C-PCM": -63.5}, "energy_without_thermal_terms_by_ωB97M-V_kJ_per_mol": -89.8, "centre": "Si2", "centre's_charge": 1.35, "centre's_neighbours": [{"atoms": "Si2–Ge5", "group": "GeH₃, which leaves", "length_ang": 2.424, "bond_order": 0.82, "charge": 0.08}, {"atoms": "Si2–O1", "group": "OH", "length_ang": 1.694, "bond_order": 0.69, "charge": -0.92, "hydrogen_bonds_accepted": 0, "angle_from_the_leaving_atom": 120}, {"atoms": "Si2–O3", "group": "OH", "length_ang": 1.694, "bond_order": 0.69, "charge": -0.92, "hydrogen_bonds_accepted": 0, "angle_from_the_leaving_atom": 120}, {"atoms": "Si2–Ge4", "group": "GeH₃", "length_ang": 2.499, "bond_order": 0.73, "charge": -0.0, "angle_from_the_leaving_atom": 95}, {"atoms": "Si2–F6", "group": "F", "length_ang": 1.771, "bond_order": 0.43, "charge": -0.67, "hydrogen_bonds_accepted": 0, "angle_from_the_leaving_atom": 86}]}, {"point": "saddle 2", "what": "Between the two ends of its descents, Si2–Ge5 breaks.", "unstable_mode_per_cm": "80i", "that_mode_mostly_changes": ["Si2–Ge5"], "free_energy_at_25_C_kJ_per_mol": {"ωB97M-V": -58.5, "PBE0-D3(BJ)": -53.9, "r²SCAN-D4": -67.1, "LC-ωPBE-D3(BJ)": -34.1, "CCSD(T)": -61.8, "ωB97M-V in C-PCM": -63.7}, "energy_without_thermal_terms_by_ωB97M-V_kJ_per_mol": -87.6, "note": "By ωB97M-V, with the thermal terms, it lies under a neighbouring minimum, and so is no barrier from that side.", "centre": "Si2", "centre's_charge": 1.5, "centre's_neighbours": [{"atoms": "Si2–Ge5", "group": "GeH₃, which leaves", "length_ang": 2.996, "bond_order": 0.35, "charge": -0.28}, {"atoms": "Si2–O1", "group": "OH", "length_ang": 1.666, "bond_order": 0.72, "charge": -0.91, "hydrogen_bonds_accepted": 0, "angle_from_the_leaving_atom": 85}, {"atoms": "Si2–O3", "group": "OH", "length_ang": 1.666, "bond_order": 0.72, "charge": -0.91, "hydrogen_bonds_accepted": 0, "angle_from_the_leaving_atom": 85}, {"atoms": "Si2–Ge4", "group": "GeH₃", "length_ang": 2.38, "bond_order": 0.89, "charge": 0.13, "angle_from_the_leaving_atom": 83}, {"atoms": "Si2–F6", "group": "F", "length_ang": 1.671, "bond_order": 0.52, "charge": -0.64, "hydrogen_bonds_accepted": 0, "angle_from_the_leaving_atom": 178}]}, {"point": "intermediate 2", "what": "an intermediate with the bond broken and a new group on the centre", "molecules": "GeSiH₅O₂F + GeH₃⁻", "free_energy_at_25_C_kJ_per_mol": {"ωB97M-V": -74.8, "PBE0-D3(BJ)": -67.6, "r²SCAN-D4": -83.2, "LC-ωPBE-D3(BJ)": -47.1, "CCSD(T)": -78.7, "ωB97M-V in C-PCM": -80.2}, "energy_without_thermal_terms_by_ωB97M-V_kJ_per_mol": -95.6, "centre": "Si2", "centre's_charge": 1.62, "centre's_neighbours": [{"atoms": "Si2–Ge5", "group": "GeH₃, which leaves", "length_ang": 4.135, "bond_order": 0, "charge": -0.39}, {"atoms": "Si2–O1", "group": "OH", "length_ang": 1.642, "bond_order": 0.76, "charge": -0.91, "hydrogen_bonds_accepted": 0, "angle_from_the_leaving_atom": 149}, {"atoms": "Si2–O3", "group": "OH", "length_ang": 1.625, "bond_order": 0.8, "charge": -0.93, "hydrogen_bonds_accepted": 0, "angle_from_the_leaving_atom": 49}, {"atoms": "Si2–Ge4", "group": "GeH₃", "length_ang": 2.38, "bond_order": 0.9, "charge": 0.13, "angle_from_the_leaving_atom": 74}, {"atoms": "Si2–F6", "group": "F", "length_ang": 1.632, "bond_order": 0.59, "charge": -0.6, "hydrogen_bonds_accepted": 0, "angle_from_the_leaving_atom": 98}]}, {"point": "saddle 3", "what": "Between the two ends of its descents, H8 moves from O3 to Ge5.", "unstable_mode_per_cm": "1354i", "that_mode_mostly_changes": ["O3–H8", "Ge5–H8"], "free_energy_at_25_C_kJ_per_mol": {"ωB97M-V": -58.1, "PBE0-D3(BJ)": -56.8, "r²SCAN-D4": -78.9, "LC-ωPBE-D3(BJ)": -36.7, "CCSD(T)": -61.3, "ωB97M-V in C-PCM": -62.1}, "energy_without_thermal_terms_by_ωB97M-V_kJ_per_mol": -67.3, "centre": "Si2", "centre's_charge": 1.59, "centre's_neighbours": [{"atoms": "Si2–Ge5", "group": "GeH₃, which leaves", "length_ang": 4.138, "bond_order": 0, "charge": -0.1}, {"atoms": "Si2–O1", "group": "OH", "length_ang": 1.657, "bond_order": 0.71, "charge": -0.93, "hydrogen_bonds_accepted": 0, "angle_from_the_leaving_atom": 80}, {"atoms": "Si2–O3", "group": "OH", "length_ang": 1.592, "bond_order": 0.95, "charge": -1.03, "hydrogen_bonds_accepted": 0, "angle_from_the_leaving_atom": 40}, {"atoms": "Si2–Ge4", "group": "GeH₃", "length_ang": 2.384, "bond_order": 0.89, "charge": 0.12, "angle_from_the_leaving_atom": 153}, {"atoms": "Si2–F6", "group": "F", "length_ang": 1.644, "bond_order": 0.57, "charge": -0.61, "hydrogen_bonds_accepted": 0, "angle_from_the_leaving_atom": 94}], "other_changing_bonds": [{"atoms": "O3–H8", "length_ang": 1.271, "bond_order": 0.36}, {"atoms": "Ge5–H8", "length_ang": 1.821, "bond_order": 0.57}]}, {"point": "the products' complex", "molecules": "GeSiH₄O₂F⁻ + GeH₄", "free_energy_at_25_C_kJ_per_mol": {"ωB97M-V": -128.8, "PBE0-D3(BJ)": -111.7, "r²SCAN-D4": -132.6, "LC-ωPBE-D3(BJ)": -111.3, "CCSD(T)": -132.3, "ωB97M-V in C-PCM": -115.4}, "energy_without_thermal_terms_by_ωB97M-V_kJ_per_mol": -145.7, "centre": "Si2", "centre's_charge": 1.59, "centre's_neighbours": [{"atoms": "Si2–Ge5", "group": "GeH₄, which leaves", "length_ang": 4.212, "bond_order": 0, "charge": 0.39}, {"atoms": "Si2–O1", "group": "OH", "length_ang": 1.672, "bond_order": 0.67, "charge": -0.93, "hydrogen_bonds_accepted": 0}, {"atoms": "Si2–O3", "group": "O", "length_ang": 1.566, "bond_order": 1.13, "charge": -1.2, "hydrogen_bonds_accepted": 0}, {"atoms": "Si2–Ge4", "group": "GeH₃", "length_ang": 2.393, "bond_order": 0.84, "charge": 0.06}, {"atoms": "Si2–F6", "group": "F", "length_ang": 1.651, "bond_order": 0.55, "charge": -0.62, "hydrogen_bonds_accepted": 0}]}], "barrier": {"at_25_C_kJ_per_mol": {"ωB97M-V": 17.5, "PBE0-D3(BJ)": 27.9, "r²SCAN-D4": 23.9, "LC-ωPBE-D3(BJ)": 24.6, "CCSD(T)": 21.9, "ωB97M-V in C-PCM": 18.0}, "range_over_the_methods_kJ_per_mol": 10.4, "that_range_as_percent_of_ωB97M-V's_barrier": 59, "by_ωB97M-V_it_runs": "from the reactants' complex to saddle 1", "its_parts_by_ωB97M-V_kJ_per_mol": {"energy_in_a_vacuum": -42.2, "the_continuum": 48.3, "zero_point_energy": 6.9, "thermal_enthalpy": -2.9, "minus_T_times_entropy": 7.4}, "the_same_rise_by_the_structures'_B3LYP-D4_kJ_per_mol": 35.0}, "rates": [{"celsius": 25, "barrier_by_ωB97M-V_kJ_per_mol": 17.5, "log10_of_the_rate_per_second_with_1_mol_per_L_of_etchant": {"ωB97M-V": 9.7, "PBE0-D3(BJ)": 7.9, "r²SCAN-D4": 8.6, "LC-ωPBE-D3(BJ)": 8.5, "CCSD(T)": 8.9, "ωB97M-V in C-PCM": 9.6}, "log10_of_the_dilute_rate_constant_from_the_separate_reactants_by_ωB97M-V_L_per_mol_s": "so high that the reactants' meeting would limit it"}, {"celsius": 80, "barrier_by_ωB97M-V_kJ_per_mol": 18.4, "log10_of_the_rate_per_second_with_1_mol_per_L_of_etchant": {"ωB97M-V": 10.2, "PBE0-D3(BJ)": 8.6, "r²SCAN-D4": 9.2, "LC-ωPBE-D3(BJ)": 9.1, "CCSD(T)": 9.5, "ωB97M-V in C-PCM": 10.2}}], "net_reaction": {"about": "That bond's reaction with the neutral reagent, between separate molecules in the continuum with no explicit water, each at 1 mol/L but for water, which is pure. Against eight measured equilibria, ωB97M-V's net reactions are 28 kJ/mol (109%) too favourable for the four in which HF replaces a borate's OH, and 6 (47%) off on average for the rest. Against the NBS tables (Wagman et al., J. Phys. Chem. Ref. Data 11, Suppl. 2, 1982), ωB97M-V in SMD hydrates a lone HF 14 kJ/mol (43%) too weakly, and a water 4 kJ/mol (16%) too strongly, which by itself makes the side with HF too high.", "smiles": "F + O[Si](O)([GeH3])[GeH3] >> O[Si](O)(F)[GeH3] + [GeH4]", "free_energy_at_25_C_kJ_per_mol": {"ωB97M-V": -146.1, "PBE0-D3(BJ)": -128.3, "r²SCAN-D4": -145.7, "LC-ωPBE-D3(BJ)": -135.7, "CCSD(T)": -141.7, "ωB97M-V in C-PCM": -146.4}, "energy_without_thermal_terms_by_ωB97M-V_kJ_per_mol": -138.9}, "starts_in_the_search": 14887, "series": ["Si–GeH₃, with OH or GeH₃ on the centre, in which what changes is the number of GeH₃ groups on the centre", "Si(GeH₃)–GeH₃, with H or OH on the centre, in which what changes is the number of OH groups on the centre", "Si(GeH₃)–GeH₃, with OH or F on the centre, in which what changes is the number of F groups on the centre", "M(OH)₂ with two M′H₃ groups, one of which leaves, in which what changes is the elements M and M′", "Si(GeH₃)(OH)₂–GeH₃ with each etchant"], "structures_ang": {"the separate cluster": ["O -1.335 -1.035 1.150", "Si -0.541 0.064 0.185", "O -1.574 1.255 -0.349", "Ge 1.015 1.164 1.622", "Ge 0.428 -1.064 -1.697", "H -1.884 -1.717 0.731", "H -2.167 1.060 -1.092", "H 0.290 1.842 2.804", "H 2.030 0.153 2.190", "H 1.793 2.245 0.845", "H 1.190 -0.071 -2.600", "H 1.421 -2.152 -1.238", "H -0.665 -1.744 -2.552"], "the reactants' complex": ["O 0.641 0.173 1.905", "Si 0.365 -0.085 0.274", "O 1.223 -1.326 -0.325", "Ge -1.999 -0.480 0.193", "Ge 0.987 1.882 -0.949", "F 0.600 -3.587 0.081", "H 1.533 0.449 2.172", "H 0.930 -2.363 -0.130", "H -2.422 -1.671 1.085", "H -2.462 -0.798 -1.247", "H -2.800 0.754 0.666", "H 0.679 1.736 -2.457", "H 2.499 2.185 -0.819", "H 0.227 3.132 -0.449"], "saddle 1": ["O 0.455 1.064 -1.648", "Si 0.337 -0.068 -0.426", "O 1.281 -1.436 -0.589", "Ge 1.507 1.065 1.350", "Ge -1.891 -0.479 0.334", "F -0.635 -1.170 -2.268", "H 0.014 0.668 -2.426", "H 0.880 -1.957 -1.312", "H 0.837 2.411 1.732", "H 1.540 0.230 2.656", "H 2.986 1.403 1.023", "H -2.227 -1.988 0.364", "H -2.140 0.048 1.774", "H -2.945 0.210 -0.564"], "intermediate 1": ["O 0.205 0.552 2.008", "Si 0.617 -0.034 0.473", "O 1.425 -1.514 0.306", "Ge -1.566 -1.246 0.390", "Ge 0.178 1.327 -1.485", "F 2.174 0.804 0.571", "H 0.871 1.154 2.377", "H 2.390 -1.418 0.258", "H -1.810 -2.076 -0.916", "H -1.877 -2.290 1.518", "H -2.829 -0.320 0.430", "H -1.133 0.970 -2.238", "H 1.303 1.255 -2.555", "H 0.051 2.837 -1.137"], "saddle 2": ["O 1.504 -1.582 0.469", "Si 0.276 -1.127 -0.561", "O 0.698 -0.529 -2.057", "Ge -1.898 -0.701 0.310", "Ge 0.819 1.649 0.427", "F 0.018 -2.679 -1.125", "H 1.889 -0.854 0.978", "H 0.915 0.415 -2.061", "H -1.810 -0.374 1.817", "H -2.512 0.534 -0.387", "H -2.910 -1.869 0.151", "H 1.969 1.840 1.508", "H 1.326 2.744 -0.609", "H -0.286 2.534 1.140"], "intermediate 2": ["O -3.151 0.070 -0.278", "Si -1.560 0.473 -0.219", "O -1.192 0.438 1.363", "Ge -0.152 -0.842 -1.616", "Ge 2.076 0.249 1.735", "F -1.443 2.011 -0.751", "H -3.591 0.020 -1.141", "H -0.202 0.391 1.582", "H 1.237 -0.191 -1.744", "H 0.009 -2.252 -1.017", "H -0.772 -0.971 -3.023", "H 2.823 -1.028 1.129", "H 2.948 1.314 0.921", "H 2.970 0.320 3.060"], "saddle 3": ["O -0.307 -1.337 1.037", "Si 0.168 -0.754 -0.439", "O -0.192 0.794 -0.548", "Ge -0.680 -2.079 -2.230", "Ge 0.376 2.717 1.806", "F 1.797 -0.978 -0.467", "H -0.114 -2.263 1.251", "H 0.041 1.585 0.420", "H -0.346 -3.576 -2.047", "H -2.215 -1.952 -2.325", "H -0.089 -1.630 -3.584", "H 0.306 4.272 1.569", "H 1.796 2.608 2.480", "H -0.541 2.592 3.081"], "the products' complex": ["O 2.045 -0.217 0.259", "Si 1.093 1.081 0.715", "O 0.501 1.951 -0.444", "Ge -0.506 0.311 2.320", "Ge -0.872 -0.931 -2.421", "F 2.199 1.889 1.639", "H 0.664 -1.047 -2.441", "H 1.737 -0.712 -0.516", "H 0.140 -0.419 3.525", "H -1.346 1.468 2.915", "H -1.517 -0.684 1.703", "H -1.373 -1.021 -0.971", "H -1.293 0.414 -3.037", "H -1.473 -2.083 -3.247"]}, "run_times": ["search by a learned potential (OrbMol-v2) plus a model of solvation, 2 runs (13 to 14 atoms): 92 to 1,053 s each on 16 vCPUs (AMD EPYC, Intel Xeon).", "convergence of saddles, with the descents to their ends, by B3LYP-D4 in C-PCM water, in PySCF, 3 runs (14 atoms): 344 to 484 s each on 4 vCPUs (AMD EPYC).", "relaxation of the lowest candidates by B3LYP-D4 in C-PCM water, in PySCF, 9 runs (1 to 14 atoms): 10 to 297 s each on 4 vCPUs (AMD EPYC, Intel Xeon).", "vibrations by B3LYP-D4 in C-PCM water, in PySCF, 8 runs (13 to 14 atoms): 132 to 195 s each on 16 vCPUs (AMD EPYC, Intel Xeon).", "search by a learned potential (OrbMol-v2) plus a model of solvation, 3 runs (2 to 10 atoms): 11 to 236 s each on 4 vCPUs (AMD EPYC).", "vibrations by B3LYP-D4 in C-PCM water, in PySCF, 3 runs (2 to 10 atoms): 7 to 152 s each on 4 vCPUs (AMD EPYC, Intel Xeon).", "def2-TZVPD single points in PySCF, in four functionals in SMD water, and in ωB97M-V also in C-PCM and a vacuum, 12 runs (1 to 14 atoms): 8 to 269 s each on 4 vCPUs (AMD EPYC)."]}